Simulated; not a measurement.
{"formula": "Na3Bi2ScO6", "space_group": "C2/m", "property": "effective masses", "method": {"name": "r²SCAN without spin–orbit coupling or phonons, as the bare bands' conductivity masses, averaged over each edge's carriers at 300 K", "program": "The DFT code and BoltzTraP2 26.3.1", "known_error": "Without spin–orbit coupling, masses in compounds of Tl, Pb, Bi, Po or At can be far off, and in our tests on two lead chalcogenides were about four times the measured ones or more."}, "notes": ["A carrier's mass is the harmonic mean over directions.", "The distance to the next band is the least at one k-point, among the states within 0.1 eV of the edge.", "Spin–orbit coupling on its heavy atoms can change the masses markedly.", "Values are capped at 50 mₑ. A heavier mass is only rough, and the interpolation's noise can make it far too light.", "Coordinates of k are in the reciprocal axes of the conventional cell.", "The remaining notes are on the crystal's structure and ground state.", "With spin–orbit coupling a gap in r²SCAN is usually too narrow, so it needn't be nearer the real one than the gap without."], "structure": {"cell": {"a": 5.898, "b": 10.259, "c": 5.852, "beta": 109.51}, "sites": [["Na", "2a", 0, 0, 0], ["Na", "4g", 0, 0.341, 0], ["Bi", "4h", 0, 0.167, 0.5], ["Sc", "2d", 0, 0.5, 0.5], ["O", "4i", 0.2663, 0, 0.7151], ["O", "8j", 0.225, 0.3486, 0.7211]], "relaxed_in": "r²SCAN", "starting_structure": "a calculated one from the Alexandria database"}, "values": {"electron_mass_mₑ": 1.2, "electron_masses_by_direction_mₑ": {"at 3° from a": 0.92, "along b": 0.94, "at 3° from the normal to the ab plane": 4.1}, "electron_density_of_states_mass_mₑ": 1.5, "effective_density_of_conduction_states_at_300_K_per_cm3": 4.7e+19, "conduction_bottom_at": "zone-boundary point k = (0, 0, 0.5)", "distance_to_the_next_conduction_band_eV": 2.04, "hole_mass_mₑ": 1.3, "hole_masses_by_direction_mₑ": {"along b": 0.83, "along a": 0.88, "normal to the ab plane": "over 50"}, "hole_density_of_states_mass_mₑ": 3.3, "effective_density_of_valence_states_at_300_K_per_cm3": 1.5e+20, "valence_top_at": "zone-boundary point k = (0, 0, 0.5)", "distance_to_the_next_valence_band_eV": 0.85}, "ground_state": {"method": "r²SCAN", "program": "dft", "energy_above_hull_meV_per_atom": 89, "magnetic_order": "none"}, "notes_on_the_results": {"notes": ["Holes, whose edge lies at the zone-boundary point k = (0, 0, 0.5): 0.83 mₑ along b, 0.88 along a and 150 normal to the ab plane, with a harmonic mean of 1.28. Their density-of-states mass, with all bands and valleys, is 3.34 mₑ. At the edge's own wavevector, the next band lies 1.14 eV lower. Among the states within 0.1 eV of the edge, that vertical distance falls to about 0.85 eV.", "The remaining notes are on the crystal's structure and ground state.", "Without spin–orbit coupling, a wide gap in r²SCAN of an oxide of Bi is typically within about 10% of the measured edge of absorption."]}, "run_times": {"this_property": ["r²SCAN single point with band energies (12 atoms, 4×4×4 k-mesh, bands at 94 k-points): 18 s on 4 vCPUs (Intel Xeon).", "r²SCAN single point with band energies, 4 runs (12 atoms, 4×4×4 k-mesh): from 6 s (bands at 258 k-points) to 12 s (bands at 320 k-points) on 16 vCPUs (Intel Xeon), summing to 40 s.", "BoltzTraP2, band interpolation and Boltzmann transport (12 atoms, 2 bands, 606 irreducible k-points): 4 s on 4 vCPUs (AMD EPYC).", "Together these used 12 vCPU-minutes."]}}